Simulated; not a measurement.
{"formula": "Ca(NH3)(H5BN)2", "space_group": "P2_1/c", "property": "one free layer's structure and bands, and the energy to peel it off the crystal", "method": {"name": "r²SCAN+rVV10, with HSE06 for the gap that is marked so", "program": "dft", "known_error": "In our tests its exfoliation energies lay within the wide scatter of measurements for three crystals and 35% under the one measurement for a fourth, the gaps of 11 monolayers were on average a fifth narrower than tunnelling spectra give on a substrate (which itself narrows them), and the ionisation energies of three dichalcogenides were within 0.15 eV of the usual values on a substrate, so that with the narrow gaps their affinities came out 0.4 to 0.6 eV too large, while wide-gap BN's ionisation energy was 1.5 eV too small. Those tests were all without HSE06."}, "notes": ["The layers touch through hydrogen atoms and may be held by hydrogen bonds, which hold none of the crystals in our tests.", "The layer's values leave out spin–orbit coupling.", "The shortest contact between the crystal's layers is H–H.", "The layer was relaxed with about 14 Å of vacuum between its images, keeping its symmetry, and wasn't tested for distortions or unstable vibrations. Its cell is converged to about 0.3% by its stress, with any steps made between relaxations in fixed cells.", "The space group and the ground state are the bulk crystal's, as are the sizes of the errors in the later notes, though their warnings about the method hold for the layer too.", "The remaining notes are on the crystal's structure and ground state.", "The gap in r²SCAN+rVV10 is typically 20 to 30% too narrow, by our tests."], "caution": "Some of these results are doubtful; see the notes after them.", "values": {"exfoliation_energy_meV_per_Å2": 21.4, "exfoliation_energy_meV_per_atom": 20, "layer_band_gap_eV": 4.75, "layer_gap_is_direct": true, "layer_valence_top_at": "Γ", "layer_conduction_bottom_at": "Γ", "layer_band_gap_hse06_eV": 5.28, "layer_ionisation_energy_eV": 5.36, "layer_electron_affinity_eV": 0.61, "layer_magnetic_order": "none", "layer_thickness_between_outermost_nuclei_Å": 8.99, "layer_strain_when_freed_percent": {"least": -0.4, "greatest": 1.3}, "layer_spacing_in_the_crystal_Å": 8.96, "shortest_contact_between_layers_Å": 2.01}, "structure": {"free_layer": {"layer_group_in_its_standard_setting": "p2_1/b11", "cell": {"a": 7.107, "b": 9.832, "gamma": 90.0}, "columns": ["element", "x", "y", "height_Å"], "atoms": [["Ca", 0.2375, 0.6981, -1.843], ["Ca", 0.2625, 0.1981, -1.843], ["Ca", 0.7375, 0.8019, 1.843], ["Ca", 0.7625, 0.3019, 1.843], ["B", 0.0846, 0.4302, -3.087], ["B", 0.4154, 0.9302, -3.087], ["B", 0.572, 0.3129, -0.965], ["B", 0.928, 0.8129, -0.965], ["B", 0.072, 0.1871, 0.965], ["B", 0.428, 0.6871, 0.965], ["B", 0.5846, 0.0698, 3.087], ["B", 0.9154, 0.5698, 3.087], ["N", 0.1139, 0.5737, -3.709], ["N", 0.3861, 0.0737, -3.709], ["N", 0.5548, 0.6195, -2.589], ["N", 0.9452, 0.1195, -2.589], ["N", 0.7243, 0.4024, -0.35], ["N", 0.7757, 0.9024, -0.35], ["N", 0.2243, 0.0976, 0.35], ["N", 0.2757, 0.5976, 0.35], ["N", 0.0548, 0.8805, 2.589], ["N", 0.4452, 0.3805, 2.589], ["N", 0.6139, 0.9263, 3.709], ["N", 0.8861, 0.4263, 3.709], ["H", 0.2033, 0.5722, -4.496], ["H", 0.2967, 0.0722, -4.496], ["H", 0.5081, 0.1125, -4.066], ["H", 0.9919, 0.6125, -4.066], ["H", 0.1779, 0.3433, -3.682], ["H", 0.3221, 0.8433, -3.682], ["H", 0.567, 0.6546, -3.539], ["H", 0.933, 0.1546, -3.539], ["H", 0.5807, 0.8974, -3.077], ["H", 0.9193, 0.3974, -3.077], ["H", 0.5757, 0.5171, -2.603], ["H", 0.9243, 0.0171, -2.603], ["H", 0.5395, 0.3293, -2.18], ["H", 0.9605, 0.8293, -2.18], ["H", 0.6659, 0.66, -2.084], ["H", 0.8341, 0.16, -2.084], ["H", 0.1403, 0.4295, -1.89], ["H", 0.3597, 0.9295, -1.89], ["H", 0.6541, 0.9032, -0.885], ["H", 0.8459, 0.4032, -0.885], ["H", 0.6048, 0.1898, -0.83], ["H", 0.8952, 0.6898, -0.83], ["H", 0.0772, 0.8338, -0.372], ["H", 0.4228, 0.3338, -0.372], ["H", 0.6838, 0.5011, -0.273], ["H", 0.8162, 0.0011, -0.273], ["H", 0.1838, 0.9989, 0.273], ["H", 0.3162, 0.4989, 0.273], ["H", 0.5772, 0.6662, 0.372], ["H", 0.9228, 0.1662, 0.372], ["H", 0.1048, 0.3102, 0.83], ["H", 0.3952, 0.8102, 0.83], ["H", 0.1541, 0.5968, 0.885], ["H", 0.3459, 0.0968, 0.885], ["H", 0.6403, 0.0705, 1.89], ["H", 0.8597, 0.5705, 1.89], ["H", 0.1659, 0.84, 2.084], ["H", 0.3341, 0.34, 2.084], ["H", 0.0395, 0.1707, 2.18], ["H", 0.4605, 0.6707, 2.18], ["H", 0.0757, 0.9829, 2.603], ["H", 0.4243, 0.4829, 2.603], ["H", 0.0807, 0.6026, 3.077], ["H", 0.4193, 0.1026, 3.077], ["H", 0.067, 0.8454, 3.539], ["H", 0.433, 0.3454, 3.539], ["H", 0.6779, 0.1567, 3.682], ["H", 0.8222, 0.6567, 3.682], ["H", 0.0081, 0.3875, 4.066], ["H", 0.4919, 0.8875, 4.066], ["H", 0.7033, 0.9278, 4.496], ["H", 0.7967, 0.4278, 4.496]], "relaxed_in": "r²SCAN+rVV10"}, "bulk_crystal": {"cell": {"a": 10.09, "b": 7.017, "c": 9.876, "beta": 117.35}, "sites": [["Ca", "4e", 0.2076, 0.2217, 0.4002], ["B", "4e", 0.1057, 0.5871, 0.735], ["B", "4e", 0.3483, 0.0973, 0.7325], ["N", "4e", 0.0377, 0.7426, 0.6148], ["N", "4e", 0.2823, 0.5412, 0.5155], ["N", "4e", 0.4209, 0.1115, 0.6244], ["H", "4e", 0.0465, 0.0664, 0.1797], ["H", "4e", 0.0309, 0.7037, 0.5128], ["H", "4e", 0.0971, 0.6341, 0.1439], ["H", "4e", 0.0831, 0.6141, 0.8467], ["H", "4e", 0.2147, 0.152, 0.6669], ["H", "4e", 0.2664, 0.5622, 0.6091], ["H", "4e", 0.2433, 0.5626, 0.7893], ["H", "4e", 0.2312, 0.6523, 0.444], ["H", "4e", 0.3476, 0.5662, 0.2743], ["H", "4e", 0.3934, 0.5601, 0.5511], ["H", "4e", 0.4702, 0.5123, 0.1195], ["H", "4e", 0.4112, 0.2012, 0.846], ["H", "4e", 0.4981, 0.7125, 0.8432]], "relaxed_in": "r²SCAN+rVV10", "starting_structure": "a measured one from the Crystallography Open Database"}}, "ground_state": {"method": "r²SCAN+rVV10", "program": "dft", "energy_above_hull_meV_per_atom": 22, "magnetic_order": "none"}, "notes_on_the_results": {"notes": ["Where the edges lie is less sure than the gap, since other valleys may come close.", "In HSE06, by the DFT code, at the same positions and without spin–orbit coupling, the layer's gap is 5.28 eV, direct or nearly so. The crystal's gap in HSE06 is 6.04 eV.", "The lowest empty level lies so near the vacuum's that it may be a diffuse state, which spreads out from the layer's faces. Its depth, and so the gap and the affinity, can depend much on the functional."]}, "run_times": {"this_property": ["r²SCAN+rVV10 single point, 13 runs (76 atoms): from 9 s to 19 s (both of those: 36 k-points) on 16 vCPUs (AMD EPYC), summing to 3.0 min.", "r²SCAN+rVV10 relaxation in a fixed cell, 7 runs (76 atoms): from 23 s (12 k-points, cell with vacuum, 5 steps) to 49 s (12 k-points, cell with vacuum, 8 steps) on 16 vCPUs (AMD EPYC), summing to 3.9 min.", "r²SCAN+rVV10 single point with band energies, 2 runs (76 atoms, 12 k-points, cell with vacuum): 23 s (bands at 12 k-points) and 51 s (bands at 39 k-points) on 16 vCPUs (AMD EPYC).", "HSE06 single point (76 atoms, 4 k-points, cell with vacuum): 39 s on 32 vCPUs (AMD EPYC).", "HSE06 single point with band energies (76 atoms, 12 k-points, bands at 1 k-point): 25 s on 32 vCPUs (AMD EPYC).", "Together these used 2.7 vCPU-hours."]}}